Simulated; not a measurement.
{"formula": "Mg2SiO4", "space_group": "Fddd", "property": "refractive index and optical absorption", "method": {"name": "r²SCAN by independent particles, moved to HSE06's gap, without excitons, local fields, phonons or spin–orbit coupling", "program": "dft", "known_error": "In our tests on 54 crystals with direct gaps over 1.2 eV, it missed the refractive index measured below the gap by 3% on average, while Abbe numbers were about a quarter too high, and absorption near the edge was often only half the measured."}, "notes": ["Coordinates of k are in the reciprocal axes of the conventional cell.", "The remaining notes are on the crystal's structure and ground state.", "The gap in r²SCAN is typically 20 to 30% too narrow, by our tests."], "values": {"refractive_index_at_long_wavelengths": 1.65, "electronic_permittivity": 2.71, "refractive_index_at_589_nm": 1.66, "refractive_index_at_589_nm_by_polarisation": {"along a": 1.66, "along b": 1.67, "along c": 1.65}, "birefringence_at_long_wavelengths": 0.018, "birefringence_at_589_nm": 0.019, "abbe_number": 69, "onset_of_direct_absorption_at_1_per_μm_eV": 6.38, "onset_above_band_gap_eV": 0.39, "onset_of_direct_absorption_at_10_per_μm_eV": 7.31, "direct_absorption_at_589_nm_per_μm": 0, "efficiency_of_an_ideal_solar_cell_0.5_μm_thick_by_direct_absorption_percent": 0.0}, "measured": ["Measured on Mg2SiO4 (olivine): refractive index 1.65 (at 589 nm, mean index).", "Measured on Mg2SiO4 (olivine): refractive index 1.651 (at 589 nm, mean index).", "Measured on Mg2SiO4 (forsterite): refractive index 1.67 (at 589 nm, single value for birefringent crystal).", "Measured on Mg2SiO4 (forsterite, Pnma): size of the birefringence 0.035 (at 589 nm).", "Measured on Mg2SiO4 (forsterite, Pnma): size of the birefringence 0.035 (at 589 nm, gamma minus alpha)."], "structure": {"origin_choice": 2, "cell": {"a": 5.826, "b": 9.288, "c": 10.772}, "sites": [["Mg", "16f", 0.125, 0.4319, 0.125], ["Si", "8a", 0.125, 0.125, 0.125], ["O", "32h", 0.0335, 0.2622, 0.4532]], "relaxed_in": "r²SCAN", "starting_structure": "a calculated one from the Alexandria database"}, "ground_state": {"method": "r²SCAN", "program": "dft", "energy_above_hull_meV_per_atom": 96, "magnetic_order": "none"}, "notes_on_the_results": {"notes": ["Every transition is moved up by 1.02 eV, which makes the least direct gap 6.17 eV, as in HSE06. The band gap in HSE06 is 5.99 eV, and without phonons nothing is absorbed between the two.", "The transition across r²SCAN's least direct gap, at a point near k = (0, 0.11, 0), is weak: its Kane energy 2|p|²/m is 0.53 eV, as a mean over polarisations (1.6 along a, 0.00 along b and 0.00 along c). The first transition at that point whose mean Kane energy is 1 eV or more lies 0.56 eV higher.", "Some polarisation reaches 1 per μm at 6.19 eV, and at 7.12 eV all of them do, a spread of 0.93 eV. By axis, it is first reached at 6.19 eV along a, 6.65 eV along b and 7.12 eV along c.", "Up to 13 eV, the mean ε₂, smoothed by 0.1 eV, has a peak of 3.1 at 11.7 eV.", "The onsets share the error of HSE06's gap. In our tests on crystals other than halides to which it gave 4 to 6 eV, HSE06 missed 14 measured band gaps by 0.4 eV on average, nearly always too narrow, and 28 edges of absorption by as much, either way.", "The remaining notes are on the crystal's structure and ground state.", "The crystal lies 96 meV per atom above another structure of this formula, a measured one (COD 9014297) in space group Pnma."]}, "run_times": {"this_property": ["HSE06 single point with band energies (14 atoms, 32 k-points, bands at 4 k-points): 11 s on 16 vCPUs (AMD EPYC).", "r²SCAN single point with independent-particle optics (14 atoms, 5×5×5 k-mesh, 84 bands, k·p interpolation between the k-points): 42 s on 4 vCPUs (AMD EPYC).", "r²SCAN single point with independent-particle optics (14 atoms, 5×5×5 k-mesh, 1 k-point for the optics, 24 empty bands): 10 s on 4 vCPUs (AMD EPYC).", "Together these used 6.4 vCPU-minutes."]}}